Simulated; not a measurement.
{"formula": "Cs2HgSn3Se8", "space_group": "P2_12_12_1", "property": "relaxed structure and ground state", "method": {"name": "vdW-DF3-opt2", "program": "VASP 6.6.1", "in_general": "The crystal is relaxed with density functional theory in VASP, a plane-wave PAW code, using vdW-DF3-opt2, a nonlocal van der Waals functional, with spin. DFT starts from a learned potential's guess (PET-MAD or PET-OMat) where that lies near the starting structure, and from the starting structure too where the guess goes far. A few collinear magnetic orders are tried wherever a moment survives, and the relaxation keeps the starting symmetry unless such an order lowers it. All this is at 0 K, for perfectly ordered crystals, without zero-point energy, spin–orbit coupling or a Hubbard U. VASP gives the energies, forces and stresses, and our own optimiser moves the atoms and the cell, with the stress corrected for the finite cutoff."}, "structure": {"cell": {"a": 7.958, "b": 12.511, "c": 18.544}, "sites": [["Cs", "4a", 0.2379, 0.1828, 0.1586], ["Cs", "4a", 0.2487, 0.1154, 0.5475], ["Hg", "4a", 0.0149, 0.9966, 0.3455], ["Sn", "4a", 0.0075, 0.4792, 0.6536], ["Sn", "4a", 0.2324, 0.4195, 0.9833], ["Sn", "4a", 0.2418, 0.4378, 0.3247], ["Se", "4a", 0.0101, 0.1222, 0.9495], ["Se", "4a", 0.0196, 0.1131, 0.7379], ["Se", "4a", 0.0295, 0.8697, 0.2274], ["Se", "4a", 0.0397, 0.862, 0.4584], ["Se", "4a", 0.2359, 0.6382, 0.1617], ["Se", "4a", 0.2334, 0.6244, 0.9584], ["Se", "4a", 0.2413, 0.8542, 0.8514], ["Se", "4a", 0.2463, 0.643, 0.3502]], "relaxed_in": "vdW-DF3-opt2", "starting_structure": "a measured one from the Crystallography Open Database", "before_relaxation": {"space_group": "P2_12_12_1", "cell": {"a": 7.92, "b": 12.666, "c": 18.538}, "sites": [["Cs", "4a", 0.2402, 0.1832, 0.1584], ["Cs", "4a", 0.2488, 0.1242, 0.5498], ["Hg", "4a", 0.0189, 0.9973, 0.3472], ["Sn", "4a", 0.01, 0.4798, 0.6531], ["Sn", "4a", 0.2326, 0.4255, 0.9847], ["Sn", "4a", 0.2382, 0.4464, 0.3223], ["Se", "4a", 0.0059, 0.1164, 0.9496], ["Se", "4a", 0.0127, 0.1059, 0.7381], ["Se", "4a", 0.027, 0.8781, 0.2291], ["Se", "4a", 0.0354, 0.8682, 0.4592], ["Se", "4a", 0.2345, 0.6315, 0.1593], ["Se", "4a", 0.2362, 0.6218, 0.9526], ["Se", "4a", 0.2376, 0.8602, 0.8518], ["Se", "4a", 0.2431, 0.6429, 0.3557]]}}, "values": {"volume_Å3_per_atom": 32.97, "density_g_per_cm3": 5.23, "formation_energy_eV_per_atom": -0.584, "band_gap_eV": 0.8, "least_direct_gap_eV": 0.8, "magnetic_order": "none"}, "measured": ["Measured at an unlisted temperature: a = 7.920 Å, b = 12.666 Å and c = 18.538 Å (Morris et al., Chemistry of Materials, 2013; COD 4001815). The relaxed volume is 0.7% smaller. In the measured cell, the relaxed fractional coordinates put every atom within 0.13 Å of its measured place."], "notes_on_the_results": {"notes": ["Relaxed Cs₂HgSn₃Se₈: space group P2_12_12_1, 56 atoms in the primitive cell, 32.97 Å³ per atom, 5.23 g/cm³", "Neighbours: Cs1 has 11 Se at 3.61 to 4.44 Å, 1 Cs at 4.26 Å, 4 Sn at 4.40 to 4.69 Å and 2 Hg at 4.41 and 4.54 Å [1 more Se at 5.06 Å]. Cs2 has 9 Se at 3.65 to 4.12 Å. Hg has 4 Se (1 at 2.67, 2 at 2.69 and 1 at 2.71 Å) [HgSe₄ tetrahedron, angles 95 to 121°]. Sn1, Sn2 and Sn3 have 4 Se at 2.51 to 2.63 Å [SnSe₄ tetrahedron, angles 97 to 119°]. Se1, Se2 and Se6 have 2 Sn at 2.58 to 2.63 Å (83 to 100° apart) and 3 Cs at 3.65 to 4.43 Å. Se3 has 1 Sn at 2.51 Å, 1 Hg at 2.71 Å (Sn–Se–Hg 94°) and 3 Cs (1 at 3.78, 1 at 3.80 and 1 at 4.44 Å). Se4 has 1 Sn at 2.52 Å, 1 Hg at 2.69 Å (Sn–Se–Hg 95°) and 3 Cs (1 at 3.82, 1 at 3.94 and 1 at 4.15 Å). Se5 has 1 Sn at 2.52 Å, 1 Hg at 2.67 Å (Sn–Se–Hg 102°) and 1 Cs at 3.74 Å. Se7 has 1 Sn at 2.52 Å, 1 Hg at 2.69 Å (Sn–Se–Hg 98°) and 2 Cs at 3.61 and 3.66 Å. Se8 has 2 Sn at 2.59 and 2.61 Å (83° apart) and 2 Cs at 3.89 and 4.14 Å. The shortest Sn–Sn distance is 3.45 Å and Hg–Sn 3.83 Å.", "Formation energy: −0.584 eV per atom, from bcc Cs (space group Im-3m), bcc Hg (space group Im-3m; vdW-DF3-opt2 puts this form 17 meV per atom lower than α-Hg), white Sn (space group I4_1/amd; vdW-DF3-opt2 puts this form 13 meV per atom lower than grey Sn) and trigonal Se (space group P3_121).", "Magnetism: no moments survive from a start with parallel spins.", "Band gap (vdW-DF3-opt2): 0.80 eV, direct, at Γ. The valence bands are as high at a point near k = (0, 0.33, 0), to within 0.01 eV. Here k is in the reciprocal axes of the conventional cell."]}, "run_times": {"this_calculation": ["The learned potential PET-MAD, first guess at the structure, which DFT may not use (56 atoms): 12 s on 4 vCPUs (AMD EPYC).", "VASP, vdW-DF3-opt2 single point, 3 runs (56 atoms): from 15 min (12 k-points) to 47 min (16 k-points) on 32 vCPUs, summing to 81 min.", "The learned potential PET-OMat, finite-difference Hessian to precondition DFT's relaxation (56 atoms): 25 s on 4 vCPUs (AMD EPYC).", "VASP, vdW-DF3-opt2 relaxation (56 atoms, 6 k-points, 7 steps): 69 min on 32 vCPUs (AMD EPYC).", "VASP, vdW-DF3-opt2 single point with band energies (56 atoms, 12 k-points, bands at 50 k-points): 2.0 h on 32 vCPUs (AMD EPYC).", "Together these used 144 vCPU-hours."]}}